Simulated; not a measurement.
{"formula": "Cr4V2O9", "space_group": "P-3c1", "property": "relaxed structure and formation energy", "method": {"name": "r²SCAN+U (U = 1 eV on Cr and 1 eV on V)", "program": "dft", "known_error": "On oxides and halides with a U in our tests, it missed measured formation enthalpies by 0.03 eV per atom and volumes by 1% on average. Its competing phases and elements may have used any of our builds. Put on one zero, their energies agreed within 0.13 meV per atom in nine of ten, but about one magnetic run in fifty ended in another state."}, "notes": ["A learned potential took the relaxation's first steps, and DFT finished it. No distortion of lower symmetry was looked for, except any that an order of spins or orbitals brings, so the crystal may be unstable against one.", "The hull is built from a list of measured and predicted phases of these elements, in the same method. Most of those were relaxed by a learned potential and then loosely by DFT, which in a few left the potential's cell as it was.", "The energies of the metals with a U, and of O₂, F₂ and Cl₂, each have a shift that is fitted to measured formation enthalpies.", "A label such as Cr1 counts that element's sites, in the structure's order.", "The formation energy is relative to Cr's fitted energy, V's fitted energy and O₂'s fitted energy.", "Our list of phases has no other structure of this formula, so none was compared.", "In our tests on oxides, the gap in r²SCAN with a U missed measured ones by 0.5 eV on average, and was about as often too wide as too narrow.", "r²SCAN+U can choose the wrong magnetic order, or give one to a crystal that really has none."], "caution": "Some of these results are doubtful; see the notes after them.", "values": {"formation_energy_eV_per_atom": -2.414, "energy_above_hull_meV_per_atom": 8, "band_gap_eV": 1.46, "gap_is_direct": false, "least_direct_gap_eV": 1.49, "density_g_per_cm3": 5.09, "volume_Å3_per_atom": 9.87, "magnetic_order": "antiferromagnetic", "kind_of_order_is_decided_in_this_method": true, "net_moment_μB_per_formula_unit": 0.0, "dimensions_of_bonding": 3, "is_polar": false, "nearest_neighbours_Å": {"Cr–O": 1.97, "V–O": 1.97}, "neighbours": {"Cr1": "6 O (3 at 1.97 and 3 at 2.01 Å) [CrO₆ octahedron, angles 82 to 99°]", "Cr2": "6 O (3 at 1.97 and 3 at 2.04 Å) [CrO₆ octahedron, angles 80 to 99°]", "V": "6 O (3 at 1.97 and 3 at 2.06 Å) [VO₆ octahedron, angles 80 to 100°]", "O1": "2 Cr at 1.97 Å and 2 V at 2.06 Å", "O2": "3 Cr (1 at 1.97, 1 at 2.01 and 1 at 2.04 Å) and 1 V at 1.97 Å"}, "shortest_distances_of_other_pairs_Å": {"Cr–Cr": 2.68, "V–V": 2.77, "Cr–V": 2.91}, "lowest_mixture_of_other_formulas": [{"formula": "Cr2O3", "space_group": "R-3c", "share_of_atoms": 0.667, "formation_energy_eV_per_atom": -2.375, "structure_is_from": "the Materials Project"}, {"formula": "V2O3", "space_group": "C2/c", "share_of_atoms": 0.333, "formation_energy_eV_per_atom": -2.517, "structure_is_from": "the Materials Project"}], "energy_above_that_mixture_meV_per_atom": 8}, "structure": {"cell": {"a": 4.987, "c": 13.743}, "sites": [["Cr", "4d", "1/3", "2/3", 0.0134], ["Cr", "4d", "1/3", "2/3", 0.3186], ["V", "4c", 0, 0, 0.1491], ["O", "6f", 0.3064, 0, 0.25], ["O", "12g", 0.0268, 0.3635, 0.9174]], "relaxed_in": "r²SCAN+U (U = 1 eV on Cr and 1 eV on V)", "before_relaxation": {"source": "a calculated one from the Alexandria database", "space_group": "P-3c1", "cell": {"a": 5.108, "c": 13.886}, "sites": [["Cr", "4d", "1/3", "2/3", 0.0158], ["Cr", "4d", "1/3", "2/3", 0.3169], ["V", "4c", 0, 0, 0.1483], ["O", "6f", 0.303, 0, 0.25], ["O", "12g", 0.0313, 0.3662, 0.9174]]}}, "notes_on_the_results": {"notes": ["Through its 6 O, Cr1 shares a face with 1 Cr, edges with 3 Cr, and corners with 3 Cr (Cr–O–Cr 134°) and 6 V. Through its 6 O, Cr2 shares a face with 1 Cr, edges with 3 V, and corners with 6 Cr (Cr–O–Cr 121 to 134°) and 3 V. Through its 6 O, V shares a face with 1 V, edges with 3 Cr, and corners with 9 Cr.", "Occupations of the d shells' natural orbitals, out of 1 for each spin, with U = 1 eV on Cr and 1 eV on V: Cr1, majority 0.98 × 2, 0.97, 0.31 × 2 and minority 0.24 × 2, 0.10, 0.09 × 2; Cr2, majority 0.98 × 2, 0.97, 0.32 × 2 and minority 0.24 × 2, 0.11, 0.09 × 2; V, majority 0.97 × 2, 0.25 × 2, 0.14 and minority 0.22 × 2, 0.11, 0.08 × 2.", "The electrons with a U may settle in several states, and this is the lowest that a search found in this cell.", "The band gap is indirect, from M to K. The least direct gap lies at K."]}, "run_times": {"relaxation_and_ground_state": ["The learned potential PET-OMat, first guess at the structure, which DFT may not use (30 atoms): 13 s on 4 vCPUs (AMD EPYC).", "r²SCAN+U single point, 5 runs (30 atoms): from 16 s (72 k-points, light settings) to 22 s (36 k-points, spin-polarised, light settings) on 4 vCPUs (AMD EPYC), summing to 97 s.", "r²SCAN+U single point, 69 runs (spin-polarised): from 8 s (30 atoms, 72 k-points, light settings) to 42 s (60 atoms, 36 k-points, light settings) on 16 vCPUs (AMD EPYC), summing to 20 min.", "r²SCAN+U search for the lowest filling of the orbitals, 2 runs (30 atoms, 9 k-points, spin-polarised, light settings): 17 s to 2.6 min each on 4 vCPUs (AMD EPYC).", "r²SCAN+U relaxation, 5 runs (spin-polarised): from 16 s (30 atoms, 36 k-points, 5 steps) to 57 s (60 atoms, 16 k-points, 7 steps) on 16 vCPUs (AMD EPYC), summing to 2.3 min.", "r²SCAN+U single point with band energies, 2 runs (30 atoms, 144 k-points, spin-polarised): 21 s (bands at 25 k-points) and 53 s (bands at 51 k-points) on 16 vCPUs (AMD EPYC).", "Together these used 6.7 vCPU-hours."]}}